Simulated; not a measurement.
{"material": "amorphous SiO₂/largely crystalline HfO₂ with an oxide layer of 50% Ga and 50% Ti", "family": "dipole layers between amorphous silica and largely crystalline hafnia", "design": {"dopant": "Ga", "codopant": "Ti", "share": 50}, "added_cations_1e14_per_cm2": {"Ga": 3.63, "Ti": 3.63}, "method": "Learned potentials made this structure. NEP89 quenched the two films, and PET-MAD relaxed them, and then, with every mass set to 25 u, melted the middle of the stack at 5000 K, held it at 3200 K for 4.5 ps, cooled it to 1400 K in 9 ps and then to 100 K, and relaxed it. r²SCAN at 500 eV (PAW, Γ point, dipole correction) then relaxed it for up to 12 steps, towards 0.12 eV/Å. Atoms tagged 0 stayed where the potentials put them, and those tagged 2 moved as one body. The undoped stacks' and crystalline oxides' values were calculated beforehand in the DFT code, with the same PAW files. A threshold shift is the vacuum step of a blank, which is the same stack with a layer of HfO₂, less this stack's.", "check_against_measurements": "This method missed its check: for six elements, differences between mean shifts were 0.32 V off, where 0.25 was allowed and predicting no change gives 0.44. That supports a large change's direction, and not its size. The other quantities are unchecked. No measured shift was compared for Ga. Measured with Ti alone, in other stacks: about +0.25 V for 1 nm of its oxide (Maeng et al., Applied Physics Letters 96, 082905, 2010).", "limits": "There is no silicon channel, gate metal or fixed charge, and the layer was put at the interface by hand. The potentials have no explicit long-range electrostatics. PET-MAD's energies favour large dipoles more than r²SCAN's do, so it probably exaggerates differences between layers. The slab's free faces can set its gap. The melt's height is fixed by an assumed volume for each oxide, which the added thickness mostly repeats.", "note": "This is one small glass. Its step scatters from glass to glass by 0.6 to 1.2 V, depending on the layer, so only the mean of many is a prediction. A state's shares are as the DFT code divides it among the atoms, and another division would give other shares.", "zero_of_the_shifts": "The blank only adds HfO₂ to HfO₂, which should shift nothing, yet its vacuum step lies 0.26 ± 0.05 V from that of the stack with no layer, for an unknown cause. So the zero of these shifts is unsure by about that much, and those from the blank were mostly more negative than the measured ones.", "threshold_shift_of_all_cells_V": {"mean": 0.102, "standard_error": 0.063, "cells": 127, "mean_from_the_stack_with_no_layer": 0.364}, "r2SCAN": {"vacuum_step_hafnia_less_silica_eV": -2.095, "slab_gap_eV": 3.184, "highest_filled_state_shares": {"Si": 0.03, "O": 0.95, "Hf": 0.01, "Ga": 0.01, "Ti": 0.0}, "lowest_empty_state_shares": {"Si": 0.0, "O": 0.23, "Hf": 0.01, "Ga": 0.03, "Ti": 0.72}, "threshold_shift_V": 0.074, "largest_force_left_eV_per_angstrom": 0.078, "dopants": {"Ga": {"effective_coordination_number": 3.91, "oxygen_bond_angstrom": 1.853, "share_of_its_oxygens_on_Si": 0.47, "share_of_its_oxygens_on_Hf": 0.4}, "Ti": {"effective_coordination_number": 4.14, "oxygen_bond_angstrom": 1.849, "share_of_its_oxygens_on_Si": 0.4, "share_of_its_oxygens_on_Hf": 0.47}}, "Si_O_Si_bridges": 40, "oxygens_on_one_Si": 16, "O_O_bonds": 0}, "structure_from_the_learned_potentials": {"cell_angstrom": [10.5, 10.5, 29.0], "elements": "Si O Si O Si O Si Si O O O Si O Si O O O Si O O O O Si O Si O O O O Si O O O O O O Si Si Si Si Si O O O O O Si O O O O O O O O O Si O O O Si Si O O O Si O Si O O Si Si O O Hf Hf O O Hf O Hf O O O O Hf Hf O Hf O Hf O O Hf O O O O O Hf O Hf O O O O Hf O O O O Hf O O Hf O O Hf Hf O O Hf O Hf Hf O Hf O O O Hf O O O Hf O O O O O O Hf Hf O O O Ga Ti O O O Ga Ga O Ga O Ti O Ti O O O O O O Ti", "tags": "0101000011111101111111011001100100101110100001111000001000010100110100101212211221211221122211122111212111112212111122111222121212212212221212221111111111111111111111", "positions_angstrom": [[3.743, 9.258, 7.303], [3.082, 4.42, 9.555], [0.996, 9.025, 6.461], [5.472, 3.713, 10.714], [5.669, 6.847, 7.469], [3.729, 0.395, 7.516], [1.188, 6.043, 6.142], [9.689, 3.949, 5.91], [8.185, 9.931, 12.506], [1.846, 8.712, 13.25], [1.451, 2.918, 18.08], [8.679, 1.669, 9.308], [1.789, 6.869, 9.872], [1.902, 5.293, 10.296], [6.398, 7.084, 8.894], [7.714, 7.537, 13.413], [5.129, 1.608, 12.533], [0.532, 5.411, 15.107], [0.432, 4.65, 9.898], [9.107, 0.956, 10.664], [5.482, 2.858, 14.735], [2.577, 1.746, 13.352], [3.985, 4.706, 6.263], [9.132, 1.83, 13.286], [3.621, 1.245, 12.183], [5.349, 4.508, 5.338], [6.988, 3.467, 7.171], [8.217, 3.18, 9.839], [4.0, 9.596, 17.857], [10.188, 5.199, 8.576], [9.614, 4.097, 7.538], [0.251, 0.088, 12.487], [8.946, 6.193, 8.861], [3.477, 3.138, 6.502], [2.2, 5.12, 11.838], [4.702, 2.614, 8.583], [4.534, 4.149, 15.175], [8.44, 8.35, 12.212], [4.091, 3.211, 9.938], [4.295, 1.884, 7.199], [7.166, 3.922, 10.837], [2.595, 9.152, 6.154], [4.532, 5.652, 7.514], [8.241, 4.316, 5.205], [0.747, 9.041, 8.072], [3.299, 2.077, 10.798], [0.777, 9.106, 12.126], [7.964, 7.989, 10.71], [10.043, 8.059, 12.223], [8.18, 1.117, 6.167], [0.695, 7.567, 5.795], [9.844, 1.242, 8.176], [0.072, 10.287, 5.973], [0.232, 5.026, 5.324], [1.32, 9.232, 10.602], [2.716, 5.594, 5.738], [6.854, 4.629, 6.02], [5.634, 1.477, 6.386], [7.288, 1.22, 8.578], [7.32, 3.563, 12.39], [9.772, 1.103, 6.525], [9.252, 0.62, 12.234], [5.046, 8.304, 6.966], [3.22, 8.6, 8.696], [7.338, 5.497, 10.722], [7.699, 6.715, 9.763], [6.85, 6.189, 6.53], [1.723, 8.392, 9.292], [0.929, 5.877, 7.753], [10.278, 2.436, 5.726], [3.46, 8.936, 13.175], [7.044, 1.832, 7.082], [7.048, 4.69, 19.846], [3.148, 3.008, 21.782], [1.844, 2.329, 15.054], [1.899, 6.5, 23.368], [6.002, 4.755, 23.792], [6.929, 8.438, 16.412], [2.796, 9.835, 19.576], [0.752, 4.751, 23.795], [1.9, 3.002, 23.368], [4.212, 1.088, 20.095], [8.397, 3.002, 21.783], [6.498, 10.058, 18.389], [0.303, 3.778, 14.658], [9.811, 8.25, 22.264], [7.149, 3.003, 23.369], [2.622, 0.891, 16.209], [2.817, 2.956, 19.619], [0.755, 8.251, 23.789], [4.562, 8.254, 22.264], [5.676, 10.004, 21.979], [4.364, 6.52, 18.137], [5.56, 4.789, 18.399], [9.466, 3.037, 18.113], [0.754, 1.253, 23.791], [8.396, 6.506, 21.782], [6.788, 2.927, 17.968], [9.579, 6.166, 15.044], [5.794, 8.114, 18.238], [3.195, 4.756, 23.741], [8.237, 6.467, 19.646], [0.425, 6.499, 21.979], [1.784, 1.139, 19.713], [4.322, 8.292, 20.1], [9.558, 4.729, 20.122], [8.07, 10.052, 19.723], [7.02, 1.376, 20.012], [0.427, 3.003, 21.978], [3.146, 10.002, 21.781], [9.238, 8.942, 15.32], [9.812, 4.751, 22.265], [4.348, 4.789, 20.148], [6.916, 6.376, 18.068], [0.248, 1.211, 18.25], [1.795, 7.959, 19.667], [8.446, 1.256, 23.74], [1.898, 10.001, 23.366], [0.276, 4.626, 18.338], [1.099, 9.795, 18.208], [7.068, 8.165, 19.824], [9.812, 1.253, 22.265], [6.004, 1.253, 23.794], [7.148, 6.503, 23.367], [5.535, 1.326, 18.62], [3.196, 8.253, 23.739], [3.153, 6.49, 19.733], [3.196, 1.254, 23.734], [9.515, 8.442, 20.142], [8.443, 4.754, 23.737], [4.562, 4.754, 22.265], [9.582, 1.229, 20.05], [8.447, 8.253, 23.741], [8.396, 10.004, 21.783], [8.212, 3.023, 19.68], [5.675, 3.003, 21.98], [3.146, 6.503, 21.782], [6.004, 8.256, 23.791], [3.07, 3.735, 15.631], [0.423, 10.002, 21.979], [5.477, 4.708, 16.34], [4.564, 1.253, 22.263], [7.15, 10.003, 23.37], [5.675, 6.505, 21.977], [9.836, 6.652, 18.337], [1.756, 6.08, 14.359], [3.065, 6.016, 13.118], [8.313, 7.478, 15.13], [7.911, 1.178, 15.72], [8.076, 3.652, 15.48], [9.072, 10.28, 17.948], [8.092, 9.95, 16.4], [5.624, 3.283, 12.88], [5.405, 1.082, 16.556], [0.209, 8.255, 18.732], [4.055, 7.498, 12.791], [4.045, 10.405, 16.151], [0.101, 1.549, 15.995], [6.758, 2.597, 16.083], [1.846, 4.902, 19.587], [4.052, 9.443, 14.621], [3.617, 10.124, 12.062], [0.92, 5.334, 16.669], [4.496, 4.788, 13.65], [4.298, 3.024, 18.328], [9.335, 2.446, 14.954]]}, "structure_after_r2SCAN": {"cell_angstrom": [10.5, 10.5, 29.0], "elements": "Si O Si O Si O Si Si O O O Si O Si O O O Si O O O O Si O Si O O O O Si O O O O O O Si Si Si Si Si O O O O O Si O O O O O O O O O Si O O O Si Si O O O Si O Si O O Si Si O O Hf Hf O O Hf O Hf O O O O Hf Hf O Hf O Hf O O Hf O O O O O Hf O Hf O O O O Hf O O O O Hf O O Hf O O Hf Hf O O Hf O Hf Hf O Hf O O O Hf O O O Hf O O O O O O Hf Hf O O O Ga Ti O O O Ga Ga O Ga O Ti O Ti O O O O O O Ti", "tags": "0101000011111101111111011001100100101110100001111000001000010100110100101212211221211221122211122111212111112212111122111222121212212212221212221111111111111111111111", "positions_angstrom": [[3.743, 9.258, 7.303], [3.104, 4.374, 9.646], [0.996, 9.025, 6.461], [5.532, 3.635, 10.743], [5.669, 6.847, 7.469], [3.729, 0.395, 7.516], [1.188, 6.043, 6.142], [9.689, 3.949, 5.91], [8.269, 9.86, 12.544], [1.937, 8.668, 13.239], [1.763, 2.689, 18.212], [8.685, 1.651, 9.314], [1.812, 6.859, 9.879], [1.919, 5.289, 10.336], [6.398, 7.084, 8.894], [7.9, 7.432, 13.459], [5.307, 1.5, 12.533], [0.743, 5.212, 15.19], [0.447, 4.664, 9.906], [9.094, 0.943, 10.69], [5.715, 2.692, 14.775], [2.791, 1.603, 13.45], [3.985, 4.706, 6.263], [9.18, 1.745, 13.359], [3.79, 1.14, 12.22], [5.349, 4.508, 5.338], [6.988, 3.467, 7.171], [8.259, 3.176, 9.814], [4.292, 9.387, 17.96], [10.188, 5.199, 8.576], [9.614, 4.097, 7.538], [0.317, 0.064, 12.481], [8.946, 6.193, 8.861], [3.477, 3.138, 6.502], [2.217, 5.157, 11.891], [4.702, 2.614, 8.583], [4.762, 3.968, 15.257], [8.535, 8.287, 12.229], [4.134, 3.165, 9.979], [4.295, 1.884, 7.199], [7.213, 3.895, 10.831], [2.595, 9.152, 6.154], [4.532, 5.652, 7.514], [8.241, 4.316, 5.205], [0.747, 9.041, 8.072], [3.405, 2.006, 10.872], [0.862, 9.087, 12.12], [7.99, 7.941, 10.748], [10.141, 8.025, 12.19], [8.18, 1.117, 6.167], [0.695, 7.567, 5.795], [9.844, 1.242, 8.176], [0.072, 10.287, 5.973], [0.232, 5.026, 5.324], [1.397, 9.24, 10.602], [2.716, 5.594, 5.738], [6.854, 4.629, 6.02], [5.634, 1.477, 6.386], [7.288, 1.22, 8.578], [7.446, 3.529, 12.375], [9.772, 1.103, 6.525], [9.302, 0.575, 12.25], [5.046, 8.304, 6.966], [3.22, 8.6, 8.696], [7.32, 5.473, 10.707], [7.695, 6.698, 9.766], [6.85, 6.189, 6.53], [1.734, 8.382, 9.288], [0.929, 5.877, 7.753], [10.278, 2.436, 5.726], [3.561, 8.842, 13.217], [7.044, 1.832, 7.082], [7.38, 4.454, 19.956], [3.485, 2.771, 21.903], [2.082, 2.148, 15.171], [2.236, 6.263, 23.489], [6.339, 4.518, 23.913], [7.273, 8.224, 16.514], [3.125, 9.608, 19.698], [1.09, 4.514, 23.915], [2.237, 2.765, 23.489], [4.546, 0.841, 20.208], [8.734, 2.765, 21.903], [6.818, 9.832, 18.489], [0.536, 3.587, 14.717], [10.148, 8.013, 22.385], [7.486, 2.766, 23.49], [2.853, 0.745, 16.395], [3.133, 2.729, 19.739], [1.092, 8.014, 23.909], [4.899, 8.017, 22.385], [6.013, 9.767, 22.099], [4.691, 6.296, 18.244], [5.887, 4.56, 18.51], [9.777, 2.801, 18.232], [1.091, 1.016, 23.912], [8.733, 6.268, 21.902], [7.091, 2.696, 18.069], [9.811, 6.005, 15.1], [6.124, 7.882, 18.347], [3.532, 4.519, 23.861], [8.56, 6.228, 19.763], [0.762, 6.262, 22.099], [2.116, 0.907, 19.816], [4.668, 8.06, 20.213], [9.888, 4.481, 20.249], [8.397, 9.83, 19.834], [7.337, 1.142, 20.122], [0.764, 2.766, 22.099], [3.483, 9.765, 21.901], [9.506, 8.819, 15.325], [10.149, 4.514, 22.386], [4.7, 4.575, 20.268], [7.241, 6.146, 18.182], [0.573, 0.974, 18.348], [2.137, 7.727, 19.804], [8.783, 1.019, 23.861], [2.235, 9.764, 23.486], [0.589, 4.381, 18.468], [1.411, 9.554, 18.345], [7.409, 7.94, 19.92], [10.149, 1.016, 22.385], [6.341, 1.016, 23.914], [7.485, 6.266, 23.488], [5.851, 1.093, 18.722], [3.533, 8.016, 23.86], [3.496, 6.259, 19.852], [3.533, 1.017, 23.854], [9.852, 8.226, 20.264], [8.78, 4.517, 23.858], [4.899, 4.517, 22.386], [9.916, 0.987, 20.162], [8.784, 8.016, 23.861], [8.733, 9.767, 21.904], [8.532, 2.782, 19.794], [6.012, 2.766, 22.1], [3.484, 6.266, 21.902], [6.342, 8.018, 23.912], [3.316, 3.536, 15.75], [0.76, 9.765, 22.099], [5.734, 4.451, 16.446], [4.901, 1.016, 22.383], [7.487, 9.766, 23.49], [6.012, 6.268, 22.098], [10.174, 6.412, 18.499], [1.99, 5.917, 14.508], [3.217, 5.886, 13.186], [8.579, 7.355, 15.145], [8.146, 0.999, 15.841], [8.312, 3.47, 15.592], [9.378, 10.081, 18.039], [8.396, 9.771, 16.494], [5.788, 3.166, 12.918], [5.635, 0.893, 16.648], [0.551, 8.009, 18.87], [4.164, 7.398, 12.874], [4.255, 10.227, 16.262], [0.337, 1.371, 16.077], [6.972, 2.422, 16.162], [2.191, 4.682, 19.684], [4.131, 9.336, 14.684], [3.778, 10.02, 12.106], [1.1, 5.067, 16.754], [4.659, 4.647, 13.747], [4.609, 2.798, 18.465], [9.549, 2.264, 15.038]]}, "run_times": ["melt and quench of 2 cells with the learned potential PET-MAD, 64 runs (166 atoms): 3,446 to 5,649 s each on 4 vCPUs (AMD EPYC).", "r²SCAN relaxation, 128 runs (166 atoms): 92 to 744 s each on 16 vCPUs (AMD EPYC, Intel Xeon).", "HSE06 single point, 4 runs (166 atoms): 446 to 1,304 s each on 16 vCPUs (AMD EPYC, Intel Xeon)."]}